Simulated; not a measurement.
{"formula": "KBiPo2", "space_group": "R-3m", "property": "relaxed structure and formation energy", "method": {"name": "r²SCAN+rVV10", "program": "dft", "known_error": "On compounds with a large volume per atom in our tests, it missed measured formation enthalpies by 0.06 eV per atom and volumes by 1.7% on average."}, "notes": ["A learned potential took the relaxation's first steps, and DFT finished it. No distortion of lower symmetry was looked for, except any that an order of spins or orbitals brings, so the crystal may be unstable against one.", "The hull is built from a list of measured and predicted phases of these elements, in the same method. Most of those were relaxed by a learned potential and then loosely by DFT, which in a few left the potential's cell as it was.", "Without spin–orbit coupling, which lowers free atoms of Tl, Pb, Bi and Po, the cohesive energy is too high.", "The density takes Po's mass number as 209.", "Our list of phases has no other structure of this formula, so none was compared.", "Nearly all the compounds of Po from which the hull is built are copies of like elements' compounds, so a missing competing phase is likelier than usual.", "Polonium has no stable isotope, so this crystal is radioactive.", "Without spin–orbit coupling, the gap in r²SCAN+rVV10 of a compound of Pb, Bi or Po can be far wider than the real one, as it is in PbTe and Bi₂Te₃.", "With spin–orbit coupling a gap in r²SCAN+rVV10 is usually too narrow, so it needn't be nearer the real one than the gap without."], "structure": {"cell": {"a": 4.631, "c": 25.157}, "sites": [["K", "3a", 0, 0, 0], ["Bi", "3b", 0, 0, 0.5], ["Po", "6c", 0, 0, 0.2387]], "relaxed_in": "r²SCAN+rVV10", "before_relaxation": {"source": "a guess, made by putting other elements into another crystal's structure, with its cell estimated from like compounds, by learned potentials and a fit to DFT's volumes", "space_group": "R-3m", "cell": {"a": 4.68, "c": 25.39}, "sites": [["K", "3a", 0, 0, 0], ["Bi", "3b", 0, 0, 0.5], ["Po", "6c", 0, 0, 0.2401]]}}, "values": {"formation_energy_eV_per_atom": -0.562, "energy_above_hull_meV_per_atom": 0, "cohesive_energy_eV_per_atom": 2.65, "band_gap_eV": 0.77, "gap_is_direct": false, "least_direct_gap_eV": 0.88, "density_g_per_cm3": 7.1, "volume_Å3_per_atom": 38.94, "magnetic_order": "none", "formation_energy_with_spin_orbit_eV_per_atom": -0.46, "band_gap_with_spin_orbit_eV": 0.0, "states_at_fermi_level_with_spin_orbit_per_eV_per_atom": null, "dimensions_of_bonding": 3, "is_polar": false, "nearest_neighbours_Å": {"Bi–Po": 3.23, "K–Po": 3.58}, "neighbours": {"K": "6 Po at 3.58 Å [octahedron, angles 81 to 99°]", "Bi": "6 Po at 3.23 Å [octahedron]", "Po": "3 Bi at 3.23 Å and 3 K at 3.58 Å"}, "lowest_mixture_of_other_formulas": [{"formula": "K3BiPo3", "space_group": "P2_13", "share_of_atoms": 0.583, "formation_energy_eV_per_atom": -0.789, "structure_is_by_analogy": true}, {"formula": "Bi2Po3", "space_group": "R-3m", "share_of_atoms": 0.417, "formation_energy_eV_per_atom": -0.162, "structure_is_by_analogy": true}], "energy_above_that_mixture_meV_per_atom": -34}, "notes_on_the_results": {"notes": ["The values with spin–orbit coupling rest on a further run, with no atom moved. All the others leave it out. In our tests on four compounds of Pb, formation energies lay 0.12 eV per atom below measured enthalpies on average without the coupling, and 0.03 below with it. The states vary steeply with energy near the Fermi level, so their average can be far from the density at that level itself.", "The formation energy is relative to bcc K, rhombohedral Bi and simple cubic Po.", "The relaxed crystal is itself among the listed phases, one built by analogy with a form of NaBiTe₂.", "No moments survive from a start with parallel spins.", "The band gap is indirect, from a point near k = (0.1, 0.08, 0.33) to the zone-boundary point k = (0, 0, 1.5). The least direct gap lies at the zone-boundary point k = (0, 0, 1.5). Here k is in the reciprocal axes of the conventional cell.", "With spin–orbit coupling it has no gap, as the valence and conduction bands overlap by at least 0.03 eV."]}, "run_times": {"relaxation_and_ground_state": ["The learned potential PET-MAD, first guess at the structure, which DFT may not use (4 atoms): 16 s on 4 vCPUs (AMD EPYC).", "r²SCAN+rVV10 single point, 2 runs (4 atoms): 10 s (81 k-points) and 31 s (64 k-points, spin-polarised) on 4 vCPUs (Intel Xeon).", "r²SCAN+rVV10 relaxation, 2 runs (4 atoms): 2.1 min (256 k-points, 7 steps) and 2.7 min (64 k-points, 14 steps) on 4 vCPUs (Intel Xeon).", "r²SCAN+rVV10 single point with band energies, 3 runs (4 atoms, 196 k-points): from 14 s (bands at 15 k-points) to 30 s (bands at 99 k-points) on 4 vCPUs (Intel Xeon), summing to 59 s.", "r²SCAN+rVV10+SOC single point with band energies (4 atoms, 81 k-points, bands at 11 k-points): 43 s on 4 vCPUs (Intel Xeon).", "r²SCAN+rVV10+SOC single point with density of states (4 atoms, 1,323 k-points): 90 s on 16 vCPUs (Intel Xeon).", "Together these used 54 vCPU-minutes."]}}